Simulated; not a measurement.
{"material": "amorphous In₅₆Mg₂₄Si₂₀ oxide", "nominal_atomic_percent": {"In": 22.58, "Mg": 9.68, "O": 59.68, "Si": 8.06}, "how_its_cells_were_made": "The learned potential PET-MAD-S 1.6 cooled 6 melts of about 99 atoms (starting temperature 3200 to 3900 K) at 71 to 86 K/ps, with its pressure corrected to DFT's, to 45% of their starting temperature, and then to 300 K in a few ps. VASP, in r²SCAN+rVV10 without spin, then relaxed each glass's atoms and volume at 0 K. Springs kept the hot anions from pairing. So fast a quench leaves more disorder than a real glass has, and the composition may really crystallise or unmix.", "cell": "Number 5 of 6. One cell's values scatter about the glass's.", "atoms_in_the_cell": {"In": 24, "Mg": 10, "O": 62, "Si": 8}, "structure": {"method": "A learned potential's quench, last relaxed in r²SCAN+rVV10 by our DFT code.", "cubic_cell_side_angstrom": 10.951, "positions_angstrom": {"In": [[7.33, 10.7, 9.47], [6.15, 3.74, 5.3], [0.06, 6.99, 6.85], [4.2, 6.64, 6.93], [7.22, 7.12, 10.01], [10.7, 10.77, 1.25], [1.79, 1.97, 10.53], [2.99, 4.02, 4.61], [7.94, 5.71, 6.79], [8.45, 1.24, 6.97], [10.63, 3.98, 1.08], [0.21, 7.69, 10.31], [2.15, 5.75, 1.42], [7.53, 8.81, 6.87], [0.58, 2.57, 6.75], [8.39, 9.8, 3.87], [5.7, 0.17, 5.62], [2.05, 7.41, 4.5], [0.74, 2.19, 3.51], [10.5, 7.73, 2.54], [0.08, 10.37, 5.38], [1.78, 5.14, 8.99], [4.43, 2.02, 2.31], [8.59, 2.64, 3.89]], "Mg": [[5.07, 8.44, 3.9], [3.59, 3.19, 7.64], [6.38, 3.15, 8.79], [7.73, 4.28, 0.4], [2.52, 9.87, 7.79], [9.38, 1.81, 9.76], [9.66, 4.53, 8.67], [5.38, 9.93, 1.01], [4.85, 5.43, 2.69], [10.26, 4.93, 4.73]], "O": [[9.37, 10.78, 8.48], [0.09, 6.17, 1.16], [10.9, 6.19, 8.98], [4.35, 1.06, 4.26], [2.61, 2.87, 2.86], [6.77, 8.56, 0.89], [6.51, 9.45, 4.69], [6.86, 3.97, 7.18], [3.65, 8.31, 8.49], [8.08, 4.53, 4.71], [8.45, 0.57, 0.33], [2.11, 6.13, 7.1], [8.08, 5.63, 8.97], [0.29, 1.84, 1.43], [4.79, 2.03, 8.64], [7.6, 1.74, 8.98], [1.72, 0.43, 4.44], [0.14, 6.66, 4.25], [4.11, 9.59, 2.58], [10.23, 1.66, 5.06], [0.16, 0.72, 10.01], [10.08, 5.06, 6.72], [1.13, 8.67, 6.04], [8.45, 0.7, 2.9], [9.39, 3.66, 10.48], [7.12, 1.78, 5.3], [5.9, 7.0, 2.86], [5.37, 10.79, 10.18], [2.97, 5.73, 3.35], [3.91, 7.7, 5.18], [7.69, 8.75, 9.01], [2.33, 6.88, 10.38], [9.01, 7.5, 6.37], [9.83, 2.58, 7.9], [3.68, 8.84, 0.28], [10.2, 8.83, 0.71], [6.24, 7.05, 6.94], [1.53, 4.1, 0.07], [7.66, 6.15, 0.99], [8.4, 7.88, 2.92], [1.96, 7.99, 2.28], [6.73, 10.7, 7.33], [0.69, 9.22, 8.91], [8.97, 10.3, 5.82], [5.01, 6.77, 10.15], [1.85, 10.48, 1.28], [4.1, 5.08, 0.91], [0.98, 3.79, 5.07], [10.47, 9.78, 3.3], [4.3, 4.52, 6.16], [2.87, 0.35, 9.27], [1.73, 3.1, 8.48], [6.06, 0.74, 1.74], [3.88, 4.75, 9.06], [5.16, 3.7, 3.47], [6.07, 4.24, 10.39], [10.2, 3.78, 3.06], [0.77, 0.3, 7.33], [2.82, 2.19, 6.08], [3.65, 10.62, 6.27], [7.7, 2.83, 1.76], [3.83, 1.8, 0.21]], "Si": [[7.61, 1.22, 1.58], [0.01, 10.69, 8.68], [3.66, 7.79, 10.0], [7.19, 7.39, 1.95], [3.06, 0.8, 5.26], [4.28, 0.96, 9.76], [4.74, 5.1, 10.38], [2.8, 9.28, 1.68]]}}, "density": {"method": "The volume that VASP's r²SCAN+rVV10 gave after the learned potential's quench.", "known_error": "It was 4% from the measured density (root mean square) in 45 oxide glasses and dense films.", "g_per_cm3": 5.33}, "thermal_conductivity": {"method": "Calculated by the harmonic theory of Allen and Feldman, in r²SCAN+rVV10 without spin, by our plane-wave PAW DFT code. That relaxed the cell's atoms again at its volume, to 0.003 eV/Å, and found its force constants by perturbation theory, at 500 eV and Γ. They were interpolated to 4×4×4 wavevectors, with the long-ranged forces of the Born charges. A mode's diffusivity sums its couplings to the others by the heat flux, and we gave that sum's delta function a Gaussian's standard deviation of 1.1 meV, which is four spacings of the lower half of the modes. The modes have Bose–Einstein statistics, and the structure is frozen at every temperature. Anharmonicity, the long free paths of sound waves, any electrons' heat and a film's interfaces are left out.", "known_error": "It usually reads low, and it failed its check on films. For about 55 bulk oxide glasses at room temperature, it gave a median 0.8 of the measured value, and 0.65 to 1.1 for eight in ten. About a quarter of those were measured as diffusivities, which we multiplied by our own heat capacities. For 19 oxide and nitride films the median was 0.8 too, but that range was 0.5 to 1.6, and it predicted the changes between one laboratory's films no better than assuming none. In–Zn and In–Ga–Zn oxides read 0.45 to 0.75, and no oxide of Hf or Zr could be checked. Other temperatures are nearly unchecked, and the cold values can be much lower still, as Si₃N₄'s was at 100 K.", "at_300_k_w_per_m_k": 0.753, "along_x_y_and_z_at_300_k_w_per_m_k": [0.773, 0.753, 0.732], "by_temperature_w_per_m_k": {"100 K": 0.396, "150 K": 0.541, "200 K": 0.64, "250 K": 0.707, "300 K": 0.753, "400 K": 0.809, "500 K": 0.839, "600 K": 0.857}}, "dielectric_response": {"method": "Perturbation theory in r²SCAN+rVV10 by our DFT code, on a shifted 2×2×2 mesh, with the ions' part from the harmonic modes at Γ. One soft mode can dominate that part in a cell.", "known_error": "These weren't themselves checked against measurements. In 356 oxide cells both constants were a median 2% above those of a method in VASP, whose static constant erred by about 25% against measured oxides. That one was 1.6 to 1.8 times too high for five of nine films with much La or Zr, and only 0.4 to 0.6 of the four highest measured constants, those of Nb₂O₅, SrTa₂O₆, LaLuO₃ and a bismuth borate.", "electronic_dielectric_constant": 3.66, "static_dielectric_constant": 11.7, "mean_born_charges_e": {"In": 3.16, "Mg": 2.08, "O": -1.97, "Si": 3.16}}, "run_times": ["r²SCAN+rVV10 relaxation, perturbation theory with a field and Allen–Feldman sums in our DFT code (104 atoms): 615 s on 16 vCPUs (AMD EPYC)."]}